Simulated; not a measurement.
{"formula": "CoNiCu", "space_group": "P4/nmm", "property": "relaxed structure and formation energy", "method": {"name": "r²SCAN", "program": "dft", "known_error": "On magnetic metals in our tests, it missed measured formation enthalpies by 0.08 eV per atom and volumes by 2% on average. Its competing phases and elements may have used any of our builds. Put on one zero, their energies agreed within 0.13 meV per atom in nine of ten, but about one magnetic run in fifty ended in another state."}, "notes": ["A learned potential took the relaxation's first steps, and DFT finished it. No distortion of lower symmetry was looked for, except any that an order of spins or orbitals brings, so the crystal may be unstable against one.", "The hull is built from a list of measured and predicted phases of these elements, in the same method. Most of those were relaxed by a learned potential and then loosely by DFT, which in a few left the potential's cell as it was.", "In our tests the cohesive energies of 22 transition metals missed by 0.4 eV per atom on average, and a compound carries its elements' errors in proportion.", "The states at the Fermi level are averaged over about 0.1 eV.", "The formation energy is relative to ferromagnetic fcc Co (lower in r²SCAN than its usual form), ferromagnetic fcc Ni and fcc Cu.", "Our list of phases has no other structure of this formula, so none was compared.", "r²SCAN puts the magnetic metals Cr, Fe and Co too low in energy beside many of their compounds, so one that has been made can seem unstable, most of all where that element is among its competing phases. In our tests, the formation energies of CoSb, Co₂P, Zr₂Co, HfCo₂, FeGe, FeSi and Cr₃Si lay about 0.1 to 0.2 eV per atom above measured ones, but those of Pt's alloys with Cr or Fe (CrPt₃, FePt, FePt₃ and Fe₃Pt) lay about as far below.", "r²SCAN can give a metal moments that are too large, or that the real one lacks, and can choose the wrong order."], "caution": "Some of these results are doubtful; see the notes after them.", "structure": {"origin_choice": 2, "cell": {"a": 2.495, "c": 10.472}, "sites": [["Co", "2c", 0.25, 0.25, 0.0824], ["Ni", "2c", 0.25, 0.25, 0.7562], ["Cu", "2c", 0.25, 0.25, 0.4138]], "relaxed_in": "r²SCAN", "before_relaxation": {"source": "a calculated one from the Alexandria database", "space_group": "P4/nmm", "origin_choice": 2, "cell": {"a": 2.508, "c": 10.682}, "sites": [["Co", "2c", 0.25, 0.25, 0.0813], ["Ni", "2c", 0.25, 0.25, 0.7579], ["Cu", "2c", 0.25, 0.25, 0.4128]]}}, "values": {"formation_energy_eV_per_atom": 0.02, "energy_above_hull_meV_per_atom": 36, "cohesive_energy_eV_per_atom": 4.41, "band_gap_eV": 0.0, "states_at_fermi_level_per_eV_per_atom": 0.65, "unenhanced_sommerfeld_coefficient_mJ_per_K2_per_mol_of_atoms": 1.53, "density_g_per_cm3": 9.23, "volume_Å3_per_atom": 10.87, "magnetic_order": "ferromagnetic", "kind_of_order_is_decided_in_this_method": false, "net_moment_μB_per_formula_unit": 2.39, "dimensions_of_bonding": 3, "is_polar": false, "nearest_neighbours_Å": {"Co–Ni": 2.44, "Cu–Cu": 2.5}, "neighbours": {"Co": "4 Ni at 2.44 Å and 8 Co (4 at 2.47 and 4 at 2.50 Å) [cuboctahedron]", "Ni": "4 Co at 2.44 Å, 4 Ni at 2.50 Å and 4 Cu at 2.51 Å [cuboctahedron]", "Cu": "8 Cu (4 at 2.50 and 4 at 2.52 Å) and 4 Ni at 2.51 Å [cuboctahedron]"}, "shortest_distances_of_other_pairs_Å": {"Co–Cu": 3.47}, "lowest_mixture_of_other_formulas": [{"formula": "CoNi", "space_group": "Pmma", "share_of_atoms": 0.667, "formation_energy_eV_per_atom": -0.024, "structure_is_from": "our own calculations"}, {"formula": "Cu", "share_of_atoms": 0.333}], "energy_above_that_mixture_meV_per_atom": 36}, "notes_on_the_results": {"notes": ["The magnetic order is undecided, since the lowest states are too close to rank with confidence."]}, "run_times": {"relaxation_and_ground_state": ["The learned potential PET-OMat, first guess at the structure, which DFT may not use (6 atoms): 9 s on 4 vCPUs (AMD EPYC).", "r²SCAN single point, 13 runs: from 7 s (6 atoms, 243 k-points, spin-polarised) to 61 s (12 atoms, 324 k-points, spin-polarised, light settings) on 4 vCPUs, summing to 4.7 min.", "r²SCAN single point, 5 runs (spin-polarised): from 15 s (12 atoms, 784 k-points) to 60 s (24 atoms, 200 k-points, light settings) on 16 vCPUs (AMD EPYC), summing to 2.6 min.", "r²SCAN relaxation, 5 runs (spin-polarised): from 9 s (6 atoms, 1,350 k-points, 4 steps) to 50 s (12 atoms, 680 k-points, 5 steps) on 16 vCPUs (AMD EPYC), summing to 2.0 min.", "r²SCAN single point with band energies (6 atoms, 1,568 k-points, bands at 304 k-points, spin-polarised): 16 s on 16 vCPUs (AMD EPYC).", "Together these used 98 vCPU-minutes."]}}